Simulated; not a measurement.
{"material": "amorphous Ta₈₁Bi₁₉ oxide", "family": "optical oxide films and glasses", "design": {"base": "Ta", "second": "Bi", "second_percent": 19, "third": null, "third_percent": 0, "fourth": null, "fourth_percent": 0}, "nominal_atomic_percent": {"Bi": 5.74, "O": 69.79, "Ta": 24.47}, "method": "The learned potential PET-MAD-S 1.6 cooled 6 melts of about 99 atoms (starting temperature 4000 to 4500 K) at 87 to 98 K/ps, with its pressure corrected to DFT's, to 45% of their starting temperature, and then to 300 K in a few ps. r²SCAN+rVV10 then relaxed each glass's atoms and volume at 0 K. Springs kept the hot anions from pairing. So fast a quench leaves more disorder than a real glass has, and the composition may really crystallise or unmix. VASP then calculated the cells in r²SCAN+rVV10 at one k-point, without spin. A cell counts as relaxed if no force is over 0.15 eV/Å. A learned potential proposes how the ions follow a strain or a field, and directions in which it slides are pinned. That can leave one cell's modulus a fifth too high. The moduli are Voigt's averages, an upper bound. Neighbours are counted within 1.32 times the cation's usual distance to its three nearest anions, and their means are over the cations. The mean bond length averages each kind of bond's median. The formation energy is from the elements' crystals and molecules, whose runs had their own cutoff and k-meshes, with no correction. The electrons' responses are plain r²SCAN's. ε∞ and the Born charges are from our DFT code, by perturbation theory on a 3×3×3 mesh, and the ions' part of κ from its r²SCAN+rVV10 forces at one k-point. For the charges and the ions' part, our DFT code first relaxed each cell's atoms and volume again, in r²SCAN+rVV10. ε∞, the other values and any relaxed structure shown are of the cells as VASP had relaxed them. The spectrum is VASP's, of independent electrons on a 2×2×2 mesh, with the empty bands raised by HSE06's shift. Tauc's line is fitted where α is 30,000 to 200,000 per cm, and no gap is given where it ends well below the cells' lowest transitions. The index is at 633 nm, from our DFT code's ε∞, with that spectrum's dispersion.", "check_against_measurements": {"summary": "Against measurements on dense films and bulk glasses of oxides and oxynitrides, this method's mean error, and its root-mean-square error in a change, were: density 1% low and 5% (45 cases); Young's modulus 18% low and 21% (29 cases); index 1% high and 3% (34 cases); dielectric constant κ 3% low and 37% (76 cases); Tauc gap 13% low and 23% (31 cases, and 1 with no value). Over amorphous materials of all sorts, they were 1% high and 2% for 50 bond lengths, and 1% high and 13% for 53 coordination numbers. No formation energy or thermal conductivity was compared. Those cases had ε∞, the Born charges and the forces from VASP, so the index and κ with our DFT code's haven't been compared with measurements.", "properties": {"density": {"bar": "met", "least_change_taken_as_resolved": "12%"}, "Young's modulus": {"bar": "missed, with an error in a change of 21% (23% among films), against a bar of 11% and 64% for predicting no change", "least_change_taken_as_resolved": "26%"}, "refractive index": {"bar": "missed, with an error in a change of 4.1% among films, against a bar of 3.5% and 19% for predicting no change", "least_change_taken_as_resolved": "7%"}, "dielectric constant κ": {"bar": "missed, with an error in a change of 37% (45% among films), against a bar of 15% and 90% for predicting no change", "least_change_taken_as_resolved": "57%"}, "Tauc gap": {"bar": "missed, with an error in a change of 23%, against a bar of 9% and 39% for predicting no change", "least_change_taken_as_resolved": "26%"}, "mean bond length": {"bar": "missed, with an error in a change of 2.7% among films, against a bar of 2% and 22% for predicting no change", "least_change_taken_as_resolved": "4%"}, "mean coordination number": {"bar": "missed, with an error in a change of 13% (15% among films), against a bar of 10% and 69% for predicting no change", "least_change_taken_as_resolved": "17%"}}}, "density_g_per_cm3": {"mean": 7.761, "standard_error": 0.106, "cells": 6}, "youngs_modulus_gpa": {"mean": 80.222, "standard_error": 4.609, "cells": 5}, "refractive_index": {"mean": 2.144, "standard_error": 0.019, "cells": 4}, "static_dielectric_constant": {"mean": 21.648, "standard_error": 1.767, "cells": 4}, "tauc_gap_ev": {"mean": 4.441, "standard_error": 0.066, "cells": 4}, "mean_coordination": {"mean": 5.661, "standard_error": 0.071, "cells": 6}, "mean_bond_length_angstrom": {"mean": 2.028, "standard_error": 0.008, "cells": 6}, "formation_energy_ev_per_atom": {"mean": -2.796, "standard_error": 0.009, "cells": 6}, "reuss_lower_bound_on_youngs_modulus_gpa": 70.845, "neighbours": {"Bi": {"O": {"number": 5.706, "median_distance_angstrom": 2.323}}, "O": {"Bi": {"number": 0.466, "median_distance_angstrom": 2.323}, "Ta": {"number": 1.983, "median_distance_angstrom": 1.958}}, "Ta": {"O": {"number": 5.651, "median_distance_angstrom": 1.958}}}, "spectrum": {"note": "Near and below the gap it includes the defect states that so fast a quench leaves.", "photon_energy_ev": [3.4, 3.9, 4.4, 4.9, 5.4, 5.9, 6.4, 6.9, 7.4], "epsilon_2": [0.0, 0.0, 0.053, 0.564, 2.248, 4.428, 5.916, 6.079, 5.716]}, "notes_on_the_results": {"remarks": ["Cell 6 gave no elastic constants. They came out unstable, which this method's noise can cause.", "HSE06's highest filled and lowest empty levels at Γ, which may be a defect's, lie 4.55, 4.37, 4.29, 4.39 eV apart in the cells. It puts the six levels on each side of the gap 0.95 eV further apart, on average, than r²SCAN does.", "Tauc's line is fitted to the cells' mean r²SCAN spectrum of independent electrons, raised by that much, where α is 30,000 to 200,000 cm⁻¹. α first reaches 10,000 cm⁻¹ at 4.55 eV and 100,000 cm⁻¹ at 5.10 eV.", "The cells' own indices are 2.116, 2.111, 2.193, 2.153, and those cells' mean density is 7.640 g/cm³."]}, "run_times": ["r²SCAN response to a field in our DFT code, 8 runs (99 to 100 atoms): 40 to 48 s each on one H100.", "r²SCAN+rVV10 relaxation in our DFT code, 4 runs (99 to 100 atoms): 115 to 162 s each on 8 vCPUs (AMD EPYC, Intel Xeon).", "r²SCAN+rVV10 force constants in our DFT code, along moves proposed by the learned potential PET-MAD-S 1.6, 4 runs (99 to 100 atoms): 211 to 254 s each on 8 vCPUs (AMD EPYC)."]}